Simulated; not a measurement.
{"formula": "HfNi5P", "space_group": "P4/mmm", "property": "relaxed structure and formation energy", "method": {"name": "r²SCAN", "program": "dft", "known_error": "On alloys and other crystals with few anions or none in our tests, it missed measured formation enthalpies by 0.05 eV per atom and volumes by 1.5% on average. Its competing phases and elements may have used any of our builds. Put on one zero, their energies agreed within 0.13 meV per atom in nine of ten, but about one magnetic run in fifty ended in another state."}, "notes": ["A learned potential took the relaxation's first steps, and DFT finished it. No distortion of lower symmetry was looked for, except any that an order of spins or orbitals brings, so the crystal may be unstable against one.", "The values with spin–orbit coupling rest on a further run, with no atom moved. All the others leave it out.", "The hull is built from a list of measured and predicted phases of these elements, in the same method. Most of those were relaxed by a learned potential and then loosely by DFT, which in a few left the potential's cell as it was.", "In our tests the cohesive energies of 22 transition metals missed by 0.4 eV per atom on average, and a compound carries its elements' errors in proportion.", "The states at the Fermi level are averaged over about 0.1 eV.", "A label such as Ni1 counts that element's sites, in the structure's order.", "The formation energy is relative to hcp Hf, ferromagnetic fcc Ni and black P (measured enthalpies usually start from red P or else from white P, which lies higher).", "Our list of phases has no other structure of this formula, so none was compared."], "values": {"formation_energy_eV_per_atom": -0.497, "energy_above_hull_meV_per_atom": 46, "cohesive_energy_eV_per_atom": 5.21, "band_gap_eV": 0.0, "states_at_fermi_level_per_eV_per_atom": 0.53, "unenhanced_sommerfeld_coefficient_mJ_per_K2_per_mol_of_atoms": 1.25, "density_g_per_cm3": 9.74, "volume_Å3_per_atom": 12.25, "magnetic_order": "none", "formation_energy_with_spin_orbit_eV_per_atom": -0.501, "band_gap_with_spin_orbit_eV": 0.0, "states_at_fermi_level_with_spin_orbit_per_eV_per_atom": 0.53, "dimensions_of_bonding": 3, "is_polar": false, "nearest_neighbours_Å": {"Ni–P": 2.24, "Hf–Ni": 2.59}, "neighbours": {"Hf": "12 Ni (4 at 2.59 and 8 at 2.64 Å) [cuboctahedron]", "Ni1": "4 Hf at 2.59 Å and 8 Ni at 2.64 Å [cuboctahedron]", "Ni2": "2 P at 2.24 Å (110° apart), 7 Ni (5 at 2.59 and 2 at 2.64 Å) and 2 Hf at 2.64 Å", "P": "8 Ni at 2.24 Å [PNi₈ cube]"}, "shortest_distances_of_other_pairs_Å": {"Hf–Hf": 3.66}, "lowest_mixture_of_other_formulas": [{"formula": "HfNi4P2", "space_group": "P4_2/mnm", "share_of_atoms": 0.5, "formation_energy_eV_per_atom": -0.801, "structure_is_from": "the Materials Project"}, {"formula": "HfNi3", "space_group": "R-3m", "share_of_atoms": 0.286, "formation_energy_eV_per_atom": -0.498, "structure_is_from": "the Materials Project"}, {"formula": "Ni", "share_of_atoms": 0.214}], "energy_above_that_mixture_meV_per_atom": 46}, "structure": {"cell": {"a": 3.664, "c": 6.384}, "sites": [["Hf", "1a", 0, 0, 0], ["Ni", "1c", 0.5, 0.5, 0], ["Ni", "4i", 0, 0.5, 0.2974], ["P", "1d", 0.5, 0.5, 0.5]], "relaxed_in": "r²SCAN", "before_relaxation": {"source": "a calculated one from the Alexandria database", "space_group": "P4/mmm", "cell": {"a": 3.705, "c": 6.422}, "sites": [["Hf", "1a", 0, 0, 0], ["Ni", "1c", 0.5, 0.5, 0], ["Ni", "4i", 0, 0.5, 0.2973], ["P", "1d", 0.5, 0.5, 0.5]]}}, "notes_on_the_results": {"notes": ["The relaxed crystal is itself among the listed phases, one from Alexandria.", "No lower state came from starting with parallel spins."]}, "run_times": {"relaxation_and_ground_state": ["The learned potential PET-OMat, first guess at the structure, which DFT may not use (7 atoms): 8 s on 4 vCPUs (AMD EPYC).", "r²SCAN single point, 5 runs (7 atoms): from 9 s (384 k-points, light settings) to 14 s (384 k-points, spin-polarised, light settings) on 4 vCPUs (AMD EPYC), summing to 57 s.", "r²SCAN relaxation (7 atoms, 392 k-points, 4 steps): 11 s on 4 vCPUs (AMD EPYC).", "r²SCAN single point with band energies (7 atoms, 486 k-points, bands at 233 k-points): 22 s on 4 vCPUs (AMD EPYC).", "r²SCAN single point with density of states (7 atoms, 216 k-points, 1,728-point k-mesh for the density of states): 22 s on 4 vCPUs (AMD EPYC).", "r²SCAN+SOC single point with density of states (7 atoms, 216 k-points, 1,728-point k-mesh for the density of states): 12 s on 16 vCPUs (AMD EPYC).", "Together these used 11 vCPU-minutes."]}}